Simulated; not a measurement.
{"formula": "SrCu4Ag", "space_group": "Cmmm", "property": "relaxed structure and formation energy", "method": {"name": "r²SCAN", "program": "dft", "known_error": "On alloys and other crystals with few anions or none in our tests, it missed measured formation enthalpies by 0.05 eV per atom and volumes by 1.5% on average. Its competing phases and elements may have used any of our builds. Put on one zero, their energies agreed within 0.13 meV per atom in nine of ten, but about one magnetic run in fifty ended in another state."}, "notes": ["A learned potential took the relaxation's first steps, and DFT finished it. No distortion of lower symmetry was looked for, except any that an order of spins or orbitals brings, so the crystal may be unstable against one.", "The hull is built from a list of measured and predicted phases of these elements, in the same method. Most of those were relaxed by a learned potential and then loosely by DFT, which in a few left the potential's cell as it was.", "In our tests the cohesive energies of 22 transition metals missed by 0.4 eV per atom on average, and a compound carries its elements' errors in proportion.", "The states at the Fermi level are averaged over about 0.1 eV.", "A label such as Cu1 counts that element's sites, in the structure's order.", "The formation energy is relative to fcc Sr (ferromagnetic in r²SCAN, unlike the real metal; the moments lower that metal by about 8 meV per Sr atom), fcc Cu and fcc Ag.", "Our list of phases has no other structure of this formula, so none was compared.", "The relaxed crystal is itself among the listed phases, one from the Materials Project."], "structure": {"cell": {"a": 5.076, "b": 9.696, "c": 4.094}, "sites": [["Sr", "2a", 0, 0, 0], ["Cu", "4f", 0.25, 0.25, 0.5], ["Cu", "4i", 0, 0.3092, 0], ["Ag", "2c", 0.5, 0, 0.5]], "relaxed_in": "r²SCAN", "before_relaxation": {"source": "a calculated one from the Materials Project", "space_group": "Cmmm", "cell": {"a": 5.022, "b": 9.887, "c": 4.178}, "sites": [["Sr", "2a", 0, 0, 0], ["Cu", "4f", 0.25, 0.25, 0.5], ["Cu", "4i", 0, 0.3079, 0], ["Ag", "2c", 0.5, 0, 0.5]]}}, "values": {"formation_energy_eV_per_atom": -0.07, "energy_above_hull_meV_per_atom": 33, "cohesive_energy_eV_per_atom": 3.44, "band_gap_eV": 0.0, "states_at_fermi_level_per_eV_per_atom": 0.41, "unenhanced_sommerfeld_coefficient_mJ_per_K2_per_mol_of_atoms": 0.98, "density_g_per_cm3": 7.41, "volume_Å3_per_atom": 16.79, "magnetic_order": "none", "dimensions_of_bonding": 3, "is_polar": false, "nearest_neighbours_Å": {"Cu–Cu": 2.48, "Cu–Ag": 2.74, "Sr–Cu": 3.0}, "neighbours": {"Sr": "14 Cu (2 at 3.00, 4 at 3.14 and 8 at 3.42 Å) and 4 Ag at 3.26 Å", "Cu1": "6 Cu (4 at 2.48 and 2 at 2.54 Å), 2 Ag at 2.74 Å and 4 Sr at 3.42 Å [icosahedron]", "Cu2": "6 Cu (4 at 2.48 and 2 at 2.79 Å), 2 Ag at 2.76 Å and 3 Sr (1 at 3.00 and 2 at 3.14 Å)", "Ag": "8 Cu (4 at 2.74 and 4 at 2.76 Å) and 4 Sr at 3.26 Å"}, "lowest_mixture_of_other_formulas": [{"formula": "SrCu13", "space_group": "Fm-3c", "share_of_atoms": 0.718, "formation_energy_eV_per_atom": -0.031, "structure_is_by_analogy": true}, {"formula": "SrAg2", "space_group": "Imma", "share_of_atoms": 0.154, "formation_energy_eV_per_atom": -0.287, "structure_is_from": "the Materials Project"}, {"formula": "SrAg", "space_group": "Pnma", "share_of_atoms": 0.128, "formation_energy_eV_per_atom": -0.289, "structure_is_from": "the Materials Project"}], "energy_above_that_mixture_meV_per_atom": 33}, "notes_on_the_results": {"notes": ["No lower state came from starting with parallel spins."]}, "run_times": {"relaxation_and_ground_state": ["r²SCAN single point, 3 runs (6 atoms): from 6 s (336 k-points, light settings) to 17 s (96 k-points, spin-polarised) on 4 vCPUs (Intel Xeon), summing to 37 s.", "r²SCAN single point, 2 runs (6 atoms, 336 k-points, spin-polarised, light settings): 3 s each on one H100 GPU.", "r²SCAN relaxation (6 atoms, 384 k-points, 7 steps): 14 s on 4 vCPUs (Intel Xeon 6975P-C).", "r²SCAN single point with band energies (6 atoms, 420 k-points, bands at 347 k-points): 18 s on 4 vCPUs (Intel Xeon 6975P-C).", "Together these used 4.6 vCPU-minutes and 5 s of an H100."]}}